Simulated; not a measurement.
{"formula": "La3VO5(OH)3", "space_group": "P2_1/m", "property": "magnetic ground state among collinear orders", "method": {"name": "r²SCAN+U (U = 1 eV on V)", "program": "dft", "known_error": "On oxides and halides with a U in our tests, it told rightly whether a magnet has a net moment or is an antiferromagnet in 158 of 184, missed measured ordered moments by 0.3 μB on average, and gave an order to 10 of 11 that really have none. Its competing phases and elements may have used one too. Put on one zero, their energies agreed within 0.13 meV per atom in nine of ten, but about one magnetic run in fifty ended in another state."}, "notes": ["The moments are spins alone, and a site's is that within a sphere whose radius is about 0.4 of its atom's shortest bond.", "A label such as O2 counts that element's sites, in the structure's order.", "A U can give moments to a compound with one d electron that really has none, as it does the metal SrVO₃, and VO₂, whose ions really pair."], "caution": "Some of these results are doubtful; see the notes after them.", "values": {"magnetic_order": "ferromagnetic", "kind_of_order_is_decided_in_this_method": false, "net_moment_μB_per_formula_unit": 1.0, "magnetisation_T": 0.062, "site_moments_μB": {"V": 0.72, "O2": -0.06}, "list_of_orders": [{"order": "spins opposed in none of the V–V pairs at 5.69 Å, all at 5.81 Å and none at 6.41 Å", "energy_meV_per_magnetic_atom": 0.0}, {"order": "parallel spins", "energy_meV_per_magnetic_atom": 0}, {"order": "spins opposed in none of the V–V pairs at 5.69 Å, half at 5.81 Å and none at 6.41 Å", "energy_meV_per_magnetic_atom": 0.0}, {"order": "spins opposed in all of the V–V pairs at 5.69 Å, all at 5.81 Å and all at 6.41 Å", "energy_meV_per_magnetic_atom": 0.1}]}, "structure": {"cell": {"a": 5.689, "b": 10.685, "c": 6.405, "beta": 104.53}, "sites": [["La", "2e", 0.2235, 0.25, 0.1993], ["La", "4f", 0.3114, 0.0435, 0.6984], ["V", "2e", 0.8092, 0.25, 0.5284], ["O", "2e", 0.4624, 0.25, 0.9118], ["O", "2e", 0.9457, 0.25, 0.7975], ["O", "4f", 0.0112, 0.628, 0.5962], ["O", "4f", 0.2651, 0.021, 0.0692], ["O", "4f", 0.4565, 0.6325, 0.5397], ["H", "2e", 0.6329, 0.25, 0.9133], ["H", "4f", 0.155, 0.5412, 0.0989]], "relaxed_in": "r²SCAN+U (U = 1 eV on V)", "starting_structure": "a calculated one from the Materials Project"}, "ground_state": {"method": "r²SCAN+U", "program": "dft", "energy_above_hull_meV_per_atom": 0}, "notes_on_the_results": {"notes": ["By their coarse meshes of k-points, the list's energies can be several meV off.", "The lowest orders that were compared lie within 1 meV per magnetic atom of each other, so in this method the crystal would order only below about 10 K, if at all, unless other pairs of spins couple more strongly.", "The magnetic order is undecided, since the lowest states are too close to rank with confidence. One of them has opposed spins and no net moment, and the values are for another.", "This is the lowest state found from 13 collinear starts. The list's distances and energies, per V, are from rougher runs with fewer k-points, on the structure relaxed from parallel spins. With the full k-points, and relaxed only where that promised a gain, the best other state lies within 0.1 meV per V of it. The gap depends on the order: in r²SCAN+U and on the same k-points, another state, with opposed spins and no net moment, has a gap that is 0.05 eV wider. In the rougher runs, an opposed order at +0.5 meV per V has a gap in r²SCAN+U that is 0.12 eV wider than parallel spins'. The list leaves out further states, from +0.1 up.", "The electrons with a U may settle in several states, and this is the lowest that a search found in this cell."]}}